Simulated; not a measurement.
{"formula": "HfZr3O8", "space_group": "P1", "property": "effective masses", "method": {"name": "r²SCAN without spin–orbit coupling or phonons, as the bare bands' conductivity masses, averaged over each edge's carriers at 300 K", "program": "The DFT code and BoltzTraP2 26.3.1", "known_error": "In our tests against HSE06 with spin–orbit coupling, r²SCAN's mean masses were 8% off for the electrons of 12 semiconductors and 13% off for the holes of nine, which were mostly too light."}, "notes": ["A carrier's mass is the harmonic mean over directions.", "The distance to the next band is the least at one k-point, among the states within 0.1 eV of the edge.", "Coordinates of k are in the reciprocal axes of the conventional cell.", "The remaining notes are on the crystal's structure and ground state.", "The gap in r²SCAN is typically 20 to 30% too narrow, by our tests."], "values": {"electron_mass_mₑ": 2.9, "electron_masses_by_direction_mₑ": {"at 14° from b": 2.1, "at 44° from a": 3.2, "at 46° from the normal to the bc plane": 4.2}, "electron_density_of_states_mass_mₑ": 5.2, "effective_density_of_conduction_states_at_300_K_per_cm3": 3e+20, "conduction_bottom_at": "near k = (−0.44, 0.39, 0.27)", "distance_to_the_next_conduction_band_eV": 0.07, "hole_mass_mₑ": 2.2, "hole_masses_by_direction_mₑ": {"at 4° from the normal to the ab plane": 1.2, "at 4° from b": 2.7, "at 2° from the normal to the bc plane": 7.6}, "hole_density_of_states_mass_mₑ": 2.7, "effective_density_of_valence_states_at_300_K_per_cm3": 1.1e+20, "valence_top_at": "Γ", "distance_to_the_next_valence_band_eV": 0.07}, "structure": {"cell": {"a": 5.062, "b": 5.088, "c": 5.276, "alpha": 89.92, "beta": 89.98, "gamma": 89.85}, "sites": [["Hf", "1a", 0, 0, 0], ["Zr", "1a", 0.0015, 0.4996, 0.5627], ["Zr", "1a", 0.534, 0.9992, 0.501], ["Zr", "1a", 0.5339, 0.4999, 0.0624], ["O", "1a", 0.1996, 0.8585, 0.6688], ["O", "1a", 0.2, 0.3551, 0.8999], ["O", "1a", 0.3337, 0.8597, 0.1672], ["O", "1a", 0.3392, 0.361, 0.4006], ["O", "1a", 0.732, 0.7508, 0.8025], ["O", "1a", 0.7329, 0.2495, 0.7626], ["O", "1a", 0.8059, 0.7519, 0.3005], ["O", "1a", 0.807, 0.2502, 0.261]], "relaxed_in": "r²SCAN", "starting_structure": "an ordered model of a disordered alloy, made by putting other elements into a structure from the Materials Project or the Crystallography Open Database and relaxing it with the learned potential PET-OMat"}, "ground_state": {"method": "r²SCAN", "program": "dft", "energy_above_hull_meV_per_atom": 18, "magnetic_order": "none"}, "run_times": {"this_property": ["r²SCAN single point with band energies, 5 runs (12 atoms, 72 k-points): from 10 s (bands at 182 k-points) to 14 s (bands at 269 k-points) on 16 vCPUs (AMD EPYC), summing to 64 s.", "r²SCAN single point with band energies (12 atoms, 72 k-points, bands at 1 k-point): 12 s on 4 vCPUs (AMD EPYC).", "BoltzTraP2, band interpolation and Boltzmann transport (12 atoms, 8 bands, 712 irreducible k-points): 20 s on 4 vCPUs (AMD EPYC).", "Together these used 19 vCPU-minutes."]}}